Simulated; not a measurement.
{"formula": "Rb3NaAg2Sb2", "space_group": "Pm", "property": "band gap", "method": {"name": "HSE06, without phonons or spin–orbit coupling, but for the values that name the coupling", "program": "dft", "known_error": "In our tests on 80 compounds of Cu or Ag, HSE06 missed the measured gap by 0.35 eV on average, and was usually too narrow."}, "notes": ["The change that spin–orbit coupling makes to the gap is from HSE06 made self-consistent with it.", "Coordinates of k are in the reciprocal axes of the conventional cell."], "structure": {"cell": {"a": 6.447, "b": 6.161, "c": 7.113, "beta": 103.3}, "sites": [["Rb", "1a", 0, 0, 0], ["Rb", "1a", 0.3707, 0, 0.6761], ["Rb", "1b", 0.1056, 0.5, 0.3576], ["Na", "1b", 0.7384, 0.5, 0.6705], ["Ag", "2c", 0.5543, 0.2447, 0.1935], ["Sb", "1a", 0.8134, 0, 0.4631], ["Sb", "1b", 0.3323, 0.5, 0.9114]], "relaxed_in": "r²SCAN+rVV10", "starting_structure": "a calculated one from the Open Quantum Materials Database"}, "values": {"band_gap_eV": 1.49, "gap_type": "indirect", "valence_top_at": "zone-boundary point k = (0.5, 0, −0.5)", "conduction_bottom_at": "Γ", "least_direct_gap_eV": 1.69, "least_direct_gap_at": "Γ", "band_gap_with_spin_orbit_eV": 1.46, "least_direct_gap_with_spin_orbit_eV": 1.64}, "ground_state": {"method": "r²SCAN+rVV10", "program": "dft", "energy_above_hull_meV_per_atom": 29, "band_gap_eV": 1.25, "band_gap_with_spin_orbit_eV": 1.23, "magnetic_order": "none"}, "run_times": {"this_property": ["HSE06 single point (8 atoms, 64 k-points): 35 s on 16 vCPUs (Intel Xeon).", "HSE06 single point with band energies (8 atoms, 18 k-points, bands at 1 k-point): 18 s on 16 vCPUs (Intel Xeon).", "HSE06+SOC single point with band energies (8 atoms, 18 k-points, bands at 1 k-point): 84 s on 16 vCPUs (Intel Xeon).", "Together these used 37 vCPU-minutes."]}}